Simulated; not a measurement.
{"material": "amorphous SiO₂/largely crystalline HfO₂ with an oxide layer of Zr, at 10.9×10¹⁴ cations/cm²", "family": "thinner and thicker dipole layers between amorphous silica and largely crystalline hafnia", "design": {"dopant": "Zr", "codopant": null, "share": 50, "cations": 12}, "added_cations_1e14_per_cm2": {"Zr": 10.88}, "method": "Learned potentials made this structure. NEP89 quenched the two films, and PET-MAD relaxed them, and then, with every mass set to 25 u, melted the middle of the stack at 5000 K, held it at 3200 K for 4.5 ps, cooled it to 1400 K in 9 ps and then to 100 K, and relaxed it. r²SCAN at 500 eV (PAW, Γ point, dipole correction) then relaxed it for up to 12 steps, towards 0.12 eV/Å. Atoms tagged 0 stayed where the potentials put them, and those tagged 2 moved as one body. The undoped stacks' and crystalline oxides' values were calculated beforehand in the DFT code, with the same PAW files. A threshold shift is the vacuum step of a blank, which is the same stack with a layer of HfO₂, less this stack's. The blank's layer has as many cations as this one. What HSE06 adds to the blank is taken from a blank with eight. No cell was tested for whether bonds still join the silica to the hafnia.", "check_against_measurements": "At this dose the method failed its check. With La, Al and Y, mean shifts from the blank were 0.37 V off, where predicting no shift gives 0.29, though the three came out in the measured order. From the stack with no layer, which wasn't the check's zero, they were 0.20 V off. The measured values were interpolated or scaled from other doses, and the other elements and quantities are unchecked at this one. No measured shift was compared for Zr.", "limits": "There is no silicon channel, gate metal or fixed charge, and the layer was put at the interface by hand. The potentials have no explicit long-range electrostatics. PET-MAD's energies favour large dipoles more than r²SCAN's do, so it probably exaggerates differences between layers. The slab's free faces can set its gap. The melt's height is fixed by an assumed volume for each oxide, which the added thickness mostly repeats.", "note": "This is one small glass. Its step scatters from glass to glass by 0.6 to 1.2 V, depending on the layer, so only the mean of many is a prediction. A state's shares are as the DFT code divides it among the atoms, and another division would give other shares.", "zero_of_the_shifts": "The blank only adds HfO₂ to HfO₂, which should shift nothing, yet its vacuum step lies 0.41 ± 0.05 V from that of the stack with no layer, for an unknown cause. So the zero of these shifts is unsure by about that much, and those from the blank were mostly more negative than the measured ones. This layer's mean shift is negative from the blank and positive from the stack with no layer, so the calculation doesn't show which way it moves a threshold.", "threshold_shift_of_all_cells_V": {"mean": -0.118, "standard_error": 0.066, "cells": 128, "mean_from_the_stack_with_no_layer": 0.292}, "r2SCAN": {"vacuum_step_hafnia_less_silica_eV": -2.022, "slab_gap_eV": 4.382, "highest_filled_state_shares": {"Si": 0.02, "O": 0.96, "Hf": 0.0, "Zr": 0.02}, "lowest_empty_state_shares": {"Si": 0.0, "O": 0.43, "Hf": 0.49, "Zr": 0.08}, "threshold_shift_V": 0.568, "largest_force_left_eV_per_angstrom": 0.042, "dopants": {"Zr": {"effective_coordination_number": 5.0, "oxygen_bond_angstrom": 2.067, "share_of_its_oxygens_on_Si": 0.33, "share_of_its_oxygens_on_Hf": 0.36}}, "Si_O_Si_bridges": 42, "oxygens_on_one_Si": 12, "O_O_bonds": 0}, "structure_from_the_learned_potentials": {"cell_angstrom": [10.5, 10.5, 31.0], "elements": "Si O O O O Si O Si O O O O O O O O Si O O O O Si Si O Si Si Si Si O O O O O O O O O Si O O O Si Si O O O Si O Si Si Si Si O O Si O O O O O O O Si Si O O Si Si O Si O O O O O O O Hf O O O O O O Hf Hf Hf Hf Hf Hf Hf O O Hf Hf Hf Hf Hf Hf Hf Hf Hf Hf O O O O O Hf O O O Hf O O Hf O O O O O O O O O O O O O Hf O O Hf O O O O O Hf O O O O O O O O O Zr Zr Zr O O O O O Zr Zr O O O O O Zr Zr Zr Zr O O O O O Zr O Zr O Zr O O O", "tags": "000001100110010111111111100010001000000110111110011101001001010011111110221112121112121112222121111112212212211121221112221222122211222211122112111111111111111111111111111111111111", "positions_angstrom": [[9.438, 1.567, 7.597], [3.667, 6.087, 7.756], [10.252, 8.343, 5.976], [7.912, 2.169, 7.75], [0.241, 3.894, 8.878], [4.578, 7.905, 13.423], [8.818, 1.846, 18.002], [0.986, 3.529, 7.504], [6.335, 0.138, 7.511], [6.988, 6.078, 11.79], [6.394, 1.552, 12.378], [3.45, 8.221, 9.28], [4.907, 9.695, 5.619], [1.437, 2.109, 10.782], [9.073, 8.654, 8.476], [8.496, 4.343, 12.811], [10.133, 4.473, 12.859], [7.055, 2.471, 15.145], [0.09, 4.742, 11.313], [2.542, 0.71, 12.638], [4.178, 2.896, 16.823], [6.207, 7.21, 10.955], [0.536, 2.357, 14.957], [2.799, 3.371, 12.716], [9.824, 4.773, 9.874], [6.342, 1.71, 7.866], [2.511, 9.424, 8.689], [1.383, 8.343, 6.18], [3.49, 6.705, 13.342], [2.467, 2.821, 7.627], [5.47, 8.047, 7.56], [5.261, 2.635, 7.05], [6.091, 3.77, 11.352], [9.355, 0.16, 6.816], [1.267, 4.969, 6.83], [10.402, 2.577, 6.741], [9.43, 6.233, 9.216], [3.481, 10.419, 6.031], [10.253, 1.352, 8.991], [1.715, 10.224, 9.815], [5.324, 6.523, 9.772], [2.72, 5.62, 6.51], [3.275, 3.097, 14.247], [8.337, 4.186, 10.208], [6.145, 1.806, 9.512], [5.286, 8.112, 11.944], [2.724, 2.039, 11.756], [7.583, 8.795, 6.231], [6.082, 9.27, 6.696], [5.712, 2.225, 11.022], [6.144, 1.636, 14.016], [8.947, 7.709, 9.757], [2.229, 6.995, 5.746], [10.088, 0.211, 11.359], [9.071, 9.065, 6.887], [2.196, 9.582, 5.461], [4.678, 2.328, 14.203], [1.453, 8.596, 7.786], [3.56, 4.339, 5.843], [7.399, 7.992, 10.193], [3.37, 10.364, 7.672], [9.863, 8.135, 11.021], [4.518, 7.212, 8.568], [3.714, 2.834, 6.53], [6.22, 0.104, 14.478], [8.576, 9.228, 13.12], [9.903, 9.296, 12.179], [7.478, 4.56, 11.549], [0.394, 5.618, 13.703], [0.593, 0.828, 10.252], [4.118, 1.988, 10.958], [3.457, 1.497, 5.6], [0.289, 9.732, 23.512], [3.793, 1.958, 23.721], [7.684, 9.732, 16.582], [0.613, 5.955, 16.414], [5.496, 0.58, 21.639], [7.292, 0.486, 25.101], [5.578, 3.312, 21.849], [7.288, 9.732, 23.514], [3.837, 0.748, 19.644], [0.174, 3.321, 19.792], [1.984, 3.329, 21.796], [5.54, 6.893, 25.532], [7.3, 4.671, 21.372], [3.791, 0.485, 25.1], [8.964, 1.984, 20.156], [7.299, 9.9, 21.477], [2.037, 7.357, 20.054], [2.04, 8.324, 23.997], [9.041, 3.077, 24.017], [9.039, 4.451, 25.486], [2.042, 1.636, 25.536], [9.085, 7.258, 20.19], [5.541, 8.323, 23.997], [0.268, 9.958, 21.407], [2.016, 2.054, 20.106], [5.559, 1.993, 20.2], [5.557, 7.23, 20.062], [3.829, 4.695, 21.317], [3.789, 9.898, 21.383], [7.29, 5.743, 25.111], [3.79, 5.743, 25.111], [5.594, 8.537, 21.812], [9.04, 6.892, 25.532], [5.539, 9.697, 25.464], [0.272, 8.469, 20.074], [2.038, 4.451, 25.486], [5.542, 3.075, 24.018], [7.237, 3.252, 19.856], [5.553, 5.818, 21.566], [0.161, 0.786, 19.75], [0.29, 5.742, 25.11], [3.601, 6.542, 16.245], [3.788, 4.483, 23.532], [0.291, 0.486, 25.1], [9.065, 5.819, 21.621], [9.027, 0.596, 21.672], [2.113, 5.826, 21.455], [0.289, 4.484, 23.53], [5.54, 4.451, 25.485], [7.291, 4.485, 23.531], [2.075, 8.585, 21.83], [0.291, 1.961, 23.721], [9.043, 9.696, 25.465], [2.039, 6.892, 25.53], [2.048, 0.589, 21.497], [3.791, 7.206, 23.715], [0.289, 7.206, 23.713], [9.041, 8.322, 23.997], [9.167, 7.099, 18.131], [9.024, 3.311, 21.814], [2.042, 3.075, 24.017], [9.041, 1.635, 25.539], [7.29, 7.206, 23.714], [7.292, 1.961, 23.722], [6.023, 4.745, 17.249], [1.559, 8.133, 15.388], [0.316, 4.673, 21.38], [5.543, 1.635, 25.539], [2.042, 9.698, 25.465], [3.848, 3.203, 19.926], [8.98, 8.566, 21.865], [3.786, 9.731, 23.512], [1.884, 1.662, 18.108], [3.054, 4.44, 15.116], [4.748, 9.75, 17.416], [5.921, 1.508, 18.032], [3.241, 8.442, 16.763], [7.145, 2.977, 17.076], [7.446, 6.297, 17.319], [5.848, 7.7, 14.438], [2.588, 10.381, 16.279], [10.341, 9.567, 17.391], [0.674, 9.123, 13.146], [0.278, 5.932, 19.7], [0.189, 4.664, 17.822], [3.757, 1.106, 17.471], [3.845, 8.467, 19.96], [0.042, 3.06, 13.607], [7.279, 0.65, 19.85], [7.335, 6.033, 19.724], [8.397, 7.326, 15.712], [7.344, 8.985, 14.661], [1.995, 10.167, 14.218], [10.246, 7.817, 16.524], [2.066, 6.219, 14.623], [2.113, 4.434, 18.149], [2.162, 2.051, 14.855], [0.208, 3.062, 16.378], [7.349, 8.644, 19.845], [8.557, 4.502, 17.38], [6.632, 9.841, 18.126], [3.73, 9.126, 14.097], [3.843, 4.796, 17.305], [1.968, 7.857, 18.097], [0.071, 0.967, 17.409], [6.032, 7.608, 18.0], [0.09, 0.81, 15.232], [4.003, 5.92, 19.5]]}, "structure_after_r2SCAN": {"cell_angstrom": [10.5, 10.5, 31.0], "elements": "Si O O O O Si O Si O O O O O O O O Si O O O O Si Si O Si Si Si Si O O O O O O O O O Si O O O Si Si O O O Si O Si Si Si Si O O Si O O O O O O O Si Si O O Si Si O Si O O O O O O O Hf O O O O O O Hf Hf Hf Hf Hf Hf Hf O O Hf Hf Hf Hf Hf Hf Hf Hf Hf Hf O O O O O Hf O O O Hf O O Hf O O O O O O O O O O O O O Hf O O Hf O O O O O Hf O O O O O O O O O Zr Zr Zr O O O O O Zr Zr O O O O O Zr Zr Zr Zr O O O O O Zr O Zr O Zr O O O", "tags": "000001100110010111111111100010001000000110111110011101001001010011111110221112121112121112222121111112212212211121221112221222122211222211122112111111111111111111111111111111111111", "positions_angstrom": [[9.438, 1.567, 7.597], [3.667, 6.087, 7.756], [10.252, 8.343, 5.976], [7.912, 2.169, 7.75], [0.241, 3.894, 8.878], [4.63, 7.703, 13.373], [8.946, 1.487, 17.808], [0.986, 3.529, 7.504], [6.335, 0.138, 7.511], [6.986, 5.998, 11.771], [6.474, 1.366, 12.276], [3.45, 8.221, 9.28], [4.907, 9.695, 5.619], [1.453, 2.061, 10.78], [9.073, 8.654, 8.476], [8.492, 4.228, 12.796], [10.127, 4.333, 12.804], [7.145, 2.174, 15.029], [0.063, 4.686, 11.28], [2.624, 0.534, 12.523], [4.221, 2.599, 16.632], [6.237, 7.147, 10.928], [0.572, 2.12, 14.777], [2.877, 3.207, 12.674], [9.798, 4.761, 9.846], [6.342, 1.71, 7.866], [2.511, 9.424, 8.689], [1.383, 8.343, 6.18], [3.557, 6.503, 13.203], [2.467, 2.821, 7.627], [5.47, 8.047, 7.56], [5.261, 2.635, 7.05], [6.096, 3.658, 11.409], [9.355, 0.16, 6.816], [1.267, 4.969, 6.83], [10.402, 2.577, 6.741], [9.43, 6.233, 9.216], [3.481, 10.419, 6.031], [10.253, 1.352, 8.991], [1.705, 10.202, 9.816], [5.344, 6.494, 9.744], [2.72, 5.62, 6.51], [3.366, 2.846, 14.178], [8.312, 4.163, 10.178], [6.192, 1.78, 9.495], [5.333, 8.052, 11.928], [2.776, 1.902, 11.686], [7.583, 8.795, 6.231], [6.082, 9.27, 6.696], [5.75, 2.124, 11.0], [6.22, 1.37, 13.905], [8.96, 7.697, 9.734], [2.229, 6.995, 5.746], [10.094, 0.177, 11.359], [9.071, 9.065, 6.887], [2.196, 9.582, 5.461], [4.745, 2.05, 14.091], [1.453, 8.596, 7.786], [3.56, 4.339, 5.843], [7.43, 7.958, 10.218], [3.37, 10.364, 7.672], [9.93, 8.093, 10.951], [4.518, 7.212, 8.568], [3.714, 2.834, 6.53], [6.252, -0.171, 14.334], [8.654, 9.096, 13.062], [9.962, 9.224, 12.112], [7.471, 4.478, 11.54], [0.398, 5.446, 13.668], [0.586, 0.802, 10.24], [4.164, 1.865, 10.891], [3.457, 1.497, 5.6], [0.398, 9.302, 23.287], [3.902, 1.528, 23.495], [7.775, 9.457, 16.432], [0.732, 5.659, 16.281], [5.6, 0.17, 21.421], [7.4, 0.056, 24.876], [5.7, 2.905, 21.633], [7.396, 9.302, 23.289], [3.911, 0.386, 19.463], [0.272, 2.954, 19.593], [2.087, 2.924, 21.595], [5.648, 6.462, 25.307], [7.404, 4.279, 21.144], [3.9, 0.054, 24.874], [9.08, 1.589, 19.945], [7.41, 9.507, 21.261], [2.147, 6.969, 19.816], [2.149, 7.893, 23.772], [9.149, 2.646, 23.791], [9.147, 4.02, 25.26], [2.15, 1.206, 25.311], [9.18, 6.873, 19.978], [5.649, 7.892, 23.771], [0.375, 9.557, 21.19], [2.111, 1.657, 19.939], [5.658, 1.608, 20.0], [5.661, 6.85, 19.86], [3.931, 4.306, 21.104], [3.888, 9.504, 21.166], [7.398, 5.312, 24.886], [3.898, 5.313, 24.885], [5.704, 8.124, 21.597], [9.148, 6.461, 25.306], [5.647, 9.267, 25.238], [0.371, 8.086, 19.864], [2.147, 4.02, 25.26], [5.65, 2.644, 23.792], [7.344, 2.881, 19.614], [5.653, 5.414, 21.354], [0.29, 0.413, 19.56], [0.398, 5.312, 24.884], [3.696, 6.286, 16.093], [3.897, 4.052, 23.306], [0.4, 0.056, 24.874], [9.164, 5.415, 21.41], [9.136, 0.188, 21.456], [2.214, 5.418, 21.224], [0.398, 4.054, 23.305], [5.648, 4.021, 25.26], [7.399, 4.054, 23.305], [2.195, 8.164, 21.601], [0.399, 1.531, 23.496], [9.152, 9.265, 25.239], [2.148, 6.462, 25.305], [2.149, 0.176, 21.32], [3.899, 6.776, 23.49], [0.398, 6.775, 23.488], [9.149, 7.891, 23.772], [9.243, 6.766, 17.923], [9.118, 2.899, 21.598], [2.151, 2.645, 23.791], [9.15, 1.204, 25.313], [7.398, 6.775, 23.488], [7.401, 1.53, 23.497], [6.114, 4.411, 17.105], [1.62, 7.843, 15.212], [0.414, 4.286, 21.167], [5.652, 1.205, 25.314], [2.15, 9.267, 25.24], [3.953, 2.834, 19.718], [9.081, 8.156, 21.654], [3.894, 9.301, 23.286], [1.982, 1.398, 17.94], [3.156, 4.196, 15.028], [4.821, 9.46, 17.171], [5.989, 1.184, 17.862], [3.305, 8.18, 16.558], [7.278, 2.659, 16.962], [7.524, 5.971, 17.1], [5.894, 7.423, 14.371], [2.547, 10.133, 16.178], [10.437, 9.248, 17.178], [0.756, 8.971, 13.02], [0.36, 5.573, 19.504], [0.299, 4.341, 17.648], [3.84, 0.824, 17.295], [3.967, 8.111, 19.724], [0.072, 2.886, 13.467], [7.38, 0.284, 19.65], [7.431, 5.666, 19.529], [8.465, 7.033, 15.517], [7.397, 8.718, 14.53], [2.059, 9.978, 14.087], [10.322, 7.497, 16.324], [2.152, 5.952, 14.478], [2.224, 4.15, 17.997], [2.205, 1.819, 14.725], [0.274, 2.766, 16.223], [7.456, 8.273, 19.637], [8.654, 4.194, 17.197], [6.687, 9.491, 17.943], [3.789, 8.888, 14.123], [3.941, 4.518, 17.127], [2.055, 7.547, 17.904], [0.217, 0.632, 17.192], [6.128, 7.285, 17.804], [0.141, 0.563, 15.0], [4.096, 5.569, 19.307]]}, "run_times": ["melt and quench of 2 cells with the learned potential PET-MAD, 64 runs (180 atoms): 3,702 to 5,894 s each on 4 vCPUs (AMD EPYC, Intel Xeon).", "r²SCAN relaxation, 128 runs (180 atoms): 91 to 1,520 s each on 16 vCPUs (AMD EPYC, Intel Xeon).", "HSE06 single point, 4 runs (180 atoms): 464 to 622 s each on 16 vCPUs (AMD EPYC)."]}